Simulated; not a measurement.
{"layers_of": "NH", "formula": "HN", "series": "Only the coverage changes.", "face": "CoSi(100)", "about": "Part of a network of reactions for the thermal atomic layer deposition of CoSi on itself. The slab was cut from the crystal at rev-vdW-DF2's lattice (a = 4.419 Å), and is 7.5 Å thick, with its lowest 50% of atoms held and Co and Si outermost. In rev-vdW-DF2 it had the lowest surface energy, by only 1 to 3%, of 29 endings of 6 low-index faces that aren't polar, each in its smallest cell, at chemical potentials midway between those of the film's equilibria with its two neighbouring solids. In rev-vdW-DF2's tests of this slab with Cl, CO and an adatom, a finer k-mesh than the energies' moved an energy of adsorption by up to 0.008 eV (0.5%), a wider cell (where the site was the same) by 0.005 eV (0.3%), and more held layers by 0.01 eV (0.7%), where the percentages are of those energies' mean size. The clean slab has no moment in rev-vdW-DF2, but r²SCAN+rVV10 has a magnetic state that is 20 meV an atom lower, which isn't used.", "method": "Plane-wave PAW DFT in our DFT code. rev-vdW-DF2 made the structures and vibrations, from starts that learned potentials proposed, and r²SCAN+rVV10, optB88-vdW and RPBE are single points on those structures. optB88-vdW is close kin to rev-vdW-DF2, so their agreement shows little. RPBE has no dispersion, so it binds large fragments too weakly, to the slab and to each other. A star marks what is adsorbed. Energies are electronic, with no zero-point energy unless they say so. PET-MAD ran with D3 dispersion. The slab is Co48Si48, with its lowest 48 atoms held, in a cell of 1.17 nm² by 25 Å, with a dipole correction. Its k-mesh is 2×2 shifted for structures and 3×3 for energies, which are extrapolated from a Gaussian smearing of 0.2 eV. Each energy had a search for lower electronic states. rev-vdW-DF2's also tested for a magnet, and the other methods have spin only where it found one. Each layer is the lowest that was found with every copy whole and touching the slab, and with no atom of the slab over about 1.8 Å from its site. It has to repeat with the cell, so an order that doesn't fit is missed. Copies may not come within bonding distance, of about 1.25 single bonds, except by metal, Si or B atoms, or as bare P. Nothing here tests a layer against breaking up, or against a compound of the film.", "known_errors": ["Against 9 binding energies of H, O and small molecules on Ru, Rh and Ir, derived from measurements, the mean absolute error was 0.33 eV (29% of the mean size) in rev-vdW-DF2, 0.49 (43%) in r²SCAN+rVV10, 0.33 (29%) in optB88-vdW and 0.29 (25%) in RPBE. In rev-vdW-DF2, all of them were too strong. RPBE's error is mostly that of NH₃ and two alkanes, which it binds too weakly or not at all. In rev-vdW-DF2, 7 differences between them of over 0.2 eV (0.61 on average) were 25% off, and 100% had the right sign. So rev-vdW-DF2 missed our pass mark (0.2 eV and 25%, with differences under 50% off and 85% right in sign). Trends between faces are barely tested. No measured case had a halogen, a precursor or a large ligand, or was on Mo or a compound.", "Against the 7 densest layers seen in vacuum on Ru and Rh, the mean absolute error was 0.10 of a layer (17% of the mean size) in rev-vdW-DF2, 0.14 (23%) in r²SCAN+rVV10, 0.10 (17%) in optB88-vdW and 0.08 (14%) in RPBE. Ours end where one more molecule binds by under 30 kT, partly at assumed temperatures, and Cl's and Br's were 56% and 31% too dense in rev-vdW-DF2, though slow sticking may limit the measured ones. Against 2 measured falls of binding with coverage on Ru, the mean absolute error was 0.18 eV (41% of the mean size) in rev-vdW-DF2, 0.15 (34%) in r²SCAN+rVV10, 0.18 (40%) in optB88-vdW and 0.07 (16%) in RPBE. So rev-vdW-DF2 met our pass mark (20% in the layers, and 0.2 eV and 50% in the falls). No measured case was of a large ligand, or on Mo or a compound.", "For 42 random fragments and faces, a search twice as long from another seed differed by 0.010 eV a copy on average over 216 counts (4% of their mean change with coverage), and 0.24 at worst, where no atom of the slab had moved by over 0.8 Å. Where one had, it was 0.037 eV a copy on average over 69 counts (11% of their mean change with coverage), and 0.23 at worst.", "In 54 random cases with no spin in the narrower cells, VASP's r²SCAN+rVV10 gave the changes in a copy's mean energy with coverage within 0.011 eV of this program's on average (2.4% of their mean size), and 0.05 eV at worst."], "search": "At each count the learned potential PET-MAD began 80 to 128 relaxations, of ordered and random arrangements and of changes to the lowest. Another learned potential also ranked the lowest, with short anneals. DFT relaxed up to 5 of each count, and a lower one may exist.", "reaction": "NH3(g) → NH* + H2(g)", "how_to_read": "A further copy's energy is the mean for those added since the row before. Structures have z from the clean slab's highest atom. Distances between copies leave out H. Only the last listed copy vibrates, with everything else still, and it needn't be a typical one.", "clean_face_in_rev-vdW-DF2": {"sides_Å": [[12.5, 0.0], [-3.12, 9.37]], "repeats_of_its_smallest_cell": 6, "work_function_eV": 4.79, "highest_atoms_Å": "Si 7.82 3.70 -2.17; Si 10.94 0.57 -2.17; Si 1.57 3.70 -2.17; Si 4.69 0.57 -2.17; Si 4.69 6.82 -2.17; Si -1.56 6.82 -2.17; Co 5.61 4.66 -2.16; Co 8.74 1.54 -2.16; Co -0.64 4.66 -2.16; Co 2.48 1.54 -2.16; Co 2.48 7.79 -2.16; Co 8.73 7.79 -2.16; Co 4.73 2.49 -0.87; Co 4.74 8.74 -0.87; Co 10.98 2.49 -0.86; Co -1.52 8.74 -0.87; Co 1.61 5.62 -0.87; Co 7.86 5.61 -0.87; Si 6.86 1.55 -0.64; Si 6.86 7.79 -0.64; Si 0.61 1.55 -0.64; Si 0.61 7.80 -0.64; Si 3.73 4.67 -0.64; Si 9.98 4.67 -0.64; Si 6.35 4.07 0.00; Si 9.47 0.95 0.00; Si 0.10 4.08 0.00; Si 3.22 0.95 0.00; Si 3.22 7.20 0.00; Si 9.47 7.20 0.00; Co 8.46 3.07 -0.07; Co 8.46 9.32 -0.07; Co 2.21 3.08 -0.07; Co 2.21 9.33 -0.07; Co 5.34 6.20 -0.07; Co -0.91 6.20 -0.07"}, "layers": [{"copies": 1, "per_nm²": 0.9, "each_further_copy_eV": {"rev-vdW-DF2": -0.11, "r²SCAN+rVV10": -0.09, "optB88-vdW": -0.19, "RPBE": 0.37, "range": "0.56 eV, 295% of their mean size (0.10 eV without RPBE)", "signs": "differ, but only by RPBE's"}, "in_rev-vdW-DF2": {"copies_by_their_bonds": {"N to 1 Co and 2 Si": 1}, "bonds_to_the_slab_Å": {"N–Co": "1.96", "N–Si": "1.80 to 1.87"}, "mean_bader_charge_e": -1.36, "work_function_eV": 4.52, "largest_move_of_a_slab_atom_Å": 0.29, "the_last_copy's_wavenumbers_cm-1": "344 441 590 630 890 3387", "structure_Å": "N -1.19 4.74 1.03; H -1.37 4.75 2.04"}}, {"copies": 4, "per_nm²": 3.4, "each_further_copy_eV": {"rev-vdW-DF2": 0.01, "r²SCAN+rVV10": 0.01, "optB88-vdW": -0.04, "RPBE": 0.53, "range": "0.57 eV, 386% of their mean size (0.05 eV without RPBE)", "signs": "differ, but only by RPBE's"}, "mean_of_all_copies_eV": {"rev-vdW-DF2": -0.02, "r²SCAN+rVV10": -0.02, "optB88-vdW": -0.08, "RPBE": 0.49}, "in_rev-vdW-DF2": {"copies_by_their_bonds": {"N to 1 Co and 2 Si": 3, "N to 2 Co and 1 Si": 1}, "bonds_to_the_slab_Å": {"N–Co": "1.88 to 2.07", "N–Si": "1.72 to 1.89"}, "to_the_nearest_other_copy_Å": "2.90 to 3.73", "mean_bader_charge_e": -1.31, "work_function_eV": 3.87, "largest_move_of_a_slab_atom_Å": 0.37, "the_last_copy_is_bonded": "N to 1 Co and 2 Si", "the_last_copy's_wavenumbers_cm-1": "340 433 573 630 871 3385", "structure_Å": "N 1.59 8.00 1.03; H 1.25 8.04 1.99; N 4.42 7.42 0.91; H 4.61 7.79 1.84; N 8.14 7.81 0.97; H 7.87 7.73 1.95; N 8.09 1.64 1.04; H 7.88 1.72 2.04"}}, {"copies": 6, "per_nm²": 5.1, "each_further_copy_eV": {"rev-vdW-DF2": 0.09, "r²SCAN+rVV10": 0.04, "optB88-vdW": 0.05, "RPBE": 0.64, "range": "0.60 eV, 293% of their mean size (0.05 eV without RPBE)", "signs": "agree"}, "mean_of_all_copies_eV": {"rev-vdW-DF2": 0.02, "r²SCAN+rVV10": 0.0, "optB88-vdW": -0.04, "RPBE": 0.54}, "in_rev-vdW-DF2": {"copies_by_their_bonds": {"N to 1 Co and 2 Si": 4, "N to 2 Co and 1 Si": 2}, "bonds_to_the_slab_Å": {"N–Co": "1.87 to 2.11", "N–Si": "1.72 to 1.90"}, "to_the_nearest_other_copy_Å": "2.88 to 3.56", "mean_bader_charge_e": -1.29, "work_function_eV": 3.5, "largest_move_of_a_slab_atom_Å": 0.43, "the_last_copy_is_bonded": "N to 1 Co and 2 Si", "the_last_copy's_wavenumbers_cm-1": "367 464 590 629 835 3399", "structure_Å": "N 4.45 1.18 0.91; H 4.69 1.62 1.80; N -1.90 7.65 0.87; H -1.73 7.99 1.82; N 4.97 4.70 1.01; H 4.73 4.74 2.00; N -1.25 4.85 1.01; H -1.46 4.91 2.01; N 1.57 1.72 1.04; H 1.23 1.83 2.00; N 7.74 7.99 1.01; H 7.34 8.01 1.95"}}, {"copies": 8, "per_nm²": 6.8, "each_further_copy_eV": {"rev-vdW-DF2": 0.19, "r²SCAN+rVV10": 0.11, "optB88-vdW": 0.15, "RPBE": 0.74, "range": "0.63 eV, 212% of their mean size (0.08 eV without RPBE)", "signs": "agree"}, "mean_of_all_copies_eV": {"rev-vdW-DF2": 0.06, "r²SCAN+rVV10": 0.03, "optB88-vdW": 0.01, "RPBE": 0.59}, "in_rev-vdW-DF2": {"copies_by_their_bonds": {"N to 1 Co and 2 Si": 5, "N to 2 Co and 1 Si": 3}, "bonds_to_the_slab_Å": {"N–Co": "1.88 to 2.07", "N–Si": "1.71 to 1.90"}, "to_the_nearest_other_copy_Å": "2.88 to 2.91", "mean_bader_charge_e": -1.29, "work_function_eV": 3.07, "largest_move_of_a_slab_atom_Å": 0.44, "the_last_copy_is_bonded": "N to 2 Co and 1 Si", "the_last_copy's_wavenumbers_cm-1": "375 534 654 664 858 3399", "structure_Å": "N 4.41 1.17 0.94; H 4.61 1.55 1.87; N -1.87 7.66 0.89; H -1.68 8.01 1.83; N 8.06 1.67 0.96; H 7.79 1.68 1.95; N 4.61 4.85 1.04; H 4.22 4.94 1.98; N -1.30 4.82 0.97; H -1.55 4.85 1.96; N 1.55 1.72 1.05; H 1.19 1.80 2.00; N 7.76 7.98 1.04; H 7.38 8.07 1.99; N 7.47 4.49 0.90; H 7.64 4.83 1.85"}}, {"copies": 12, "per_nm²": 10.2, "each_further_copy_eV": {"rev-vdW-DF2": 0.42, "r²SCAN+rVV10": 0.31, "optB88-vdW": 0.41, "RPBE": 1.01, "range": "0.70 eV, 130% of their mean size (0.11 eV without RPBE)", "signs": "agree"}, "mean_of_all_copies_eV": {"rev-vdW-DF2": 0.18, "r²SCAN+rVV10": 0.12, "optB88-vdW": 0.15, "RPBE": 0.73}, "in_rev-vdW-DF2": {"copies_by_their_bonds": {"N to 2 Co and 1 Si": 6, "N to 1 Co and 2 Si": 6}, "bonds_to_the_slab_Å": {"N–Co": "1.89 to 1.99", "N–Si": "1.73 to 1.89"}, "to_the_nearest_other_copy_Å": "2.86", "mean_bader_charge_e": -1.27, "work_function_eV": 2.42, "largest_move_of_a_slab_atom_Å": 0.34, "the_last_copy_is_bonded": "N to 1 Co and 2 Si", "the_last_copy's_wavenumbers_cm-1": "382 443 567 651 821 3365", "structure_Å": "N -1.87 7.71 0.90; H -1.68 8.04 1.85; N 4.38 7.71 0.90; H 4.57 8.04 1.85; N 7.78 1.74 0.96; H 7.43 1.88 1.91; N 4.66 4.87 0.96; H 4.31 5.00 1.91; N 10.91 4.87 0.96; H 10.56 5.00 1.91; N 1.53 1.74 0.96; H 1.18 1.88 1.91; N 1.53 7.99 0.96; H 1.18 8.13 1.91; N 4.38 1.46 0.90; H 4.57 1.79 1.85; N 1.25 4.58 0.90; H 1.44 4.92 1.85; N 7.50 4.58 0.91; H 7.69 4.92 1.85; N 10.63 1.46 0.90; H 10.82 1.79 1.85; N 7.78 7.99 0.96; H 7.43 8.13 1.91"}}, {"copies": 18, "per_nm²": 15.4, "mean_of_all_copies_eV": {"rev-vdW-DF2": 0.48, "r²SCAN+rVV10": 0.43, "optB88-vdW": 0.41, "RPBE": 1.05}, "in_rev-vdW-DF2": {"copies_by_their_bonds": {"N to 2 Co and 2 Si": 8, "N to 1 Co and 1 Si": 8, "N to 1 Co and 2 Si": 1, "N to 2 Co and 1 Si": 1}, "bonds_to_the_slab_Å": {"N–Co": "1.81 to 2.31", "N–Si": "1.68 to 2.04"}, "to_the_nearest_other_copy_Å": "2.53 to 2.69", "mean_bader_charge_e": -1.24, "work_function_eV": 3.96, "largest_move_of_a_slab_atom_Å": 1.46, "the_last_copy_is_bonded": "N to 1 Co and 1 Si", "the_last_copy's_wavenumbers_cm-1": "362 392 569 726 790 3455", "structure_Å": "N 6.12 9.37 0.55; H 5.96 8.76 1.37; N 9.36 5.83 0.38; H 9.19 5.47 1.33; N 0.10 3.12 0.35; H -0.26 2.55 1.21; N 0.06 8.86 0.39; H -0.12 8.41 1.30; N 1.83 1.49 1.27; H 1.47 1.81 2.17; N 5.56 5.24 1.88; H 5.96 5.88 2.58; N 8.21 2.04 2.05; H 8.24 2.73 2.81; N -1.09 5.01 1.92; H -1.16 5.61 2.75; N 9.93 3.20 0.45; H 10.38 3.75 1.26; N 0.67 6.25 0.48; H 1.18 6.78 1.26; N 2.51 7.99 1.72; H 2.92 8.52 2.50; N 6.07 2.76 0.45; H 5.79 2.20 1.35; N 4.77 1.12 1.87; H 4.68 0.55 2.71; N 3.30 5.79 0.28; H 3.00 5.29 1.20; N 6.91 6.84 0.19; H 7.30 6.96 1.15; N 8.82 8.19 1.72; H 9.44 8.64 2.40; N 11.25 1.35 1.88; H 11.35 0.79 2.72; N 1.98 4.22 1.84; H 2.23 3.76 2.72"}}, {"copies": 19, "per_nm²": 16.2, "mean_of_all_copies_eV": {"rev-vdW-DF2": 0.51, "r²SCAN+rVV10": 0.45, "optB88-vdW": 0.44, "RPBE": 1.09}, "in_rev-vdW-DF2": {"copies_by_their_bonds": {"N to 2 Co and 2 Si": 9, "N to 1 Co and 1 Si": 8, "N to 1 Co and 2 Si": 1, "N to 2 Co and 1 Si": 1}, "bonds_to_the_slab_Å": {"N–Co": "1.82 to 2.28", "N–Si": "1.67 to 2.36"}, "to_the_nearest_other_copy_Å": "2.48 to 2.70", "mean_bader_charge_e": -1.23, "work_function_eV": 4.04, "moment_of_the_cell_μB": 0.36, "largest_move_of_a_slab_atom_Å": 1.58, "the_last_copy_is_bonded": "N to 1 Co and 1 Si", "the_last_copy's_wavenumbers_cm-1": "269 363 480 748 823 3457", "structure_Å": "N 6.10 9.35 0.57; H 5.97 8.74 1.39; N 9.32 5.89 0.34; H 9.18 5.53 1.29; N -0.07 3.28 0.46; H -0.36 2.63 1.25; N 0.06 8.91 0.38; H -0.13 8.48 1.30; N 1.78 1.54 1.22; H 1.47 1.82 2.16; N 5.51 5.07 1.78; H 5.88 5.64 2.55; N 8.19 2.10 2.04; H 8.26 2.82 2.77; N -1.26 5.27 2.02; H -1.34 5.94 2.79; N 9.94 3.25 0.46; H 10.32 3.78 1.29; N 0.62 6.28 0.51; H 1.13 6.83 1.27; N 2.48 8.01 1.81; H 2.85 8.60 2.55; N 3.70 3.24 0.40; H 4.18 3.58 1.26; N 6.19 2.71 0.34; H 5.88 2.18 1.24; N 4.76 1.16 1.78; H 4.64 0.60 2.62; N 3.21 5.84 0.32; H 2.99 5.40 1.22; N 6.87 6.81 0.22; H 7.28 6.93 1.17; N 8.80 8.21 1.71; H 9.41 8.67 2.40; N 11.19 1.34 1.91; H 11.27 0.76 2.75; N 1.61 4.08 2.11; H 2.35 4.47 2.69"}}, {"copies": 20, "per_nm²": 17.1, "mean_of_all_copies_eV": {"rev-vdW-DF2": 0.55, "r²SCAN+rVV10": 0.48, "optB88-vdW": 0.49, "RPBE": 1.15}, "in_rev-vdW-DF2": {"copies_by_their_bonds": {"N to 2 Co and 2 Si": 10, "N to 1 Co and 1 Si": 8, "N to 1 Co and 2 Si": 1, "N to 2 Co and 1 Si": 1}, "bonds_to_the_slab_Å": {"N–Co": "1.83 to 2.16", "N–Si": "1.67 to 2.27"}, "to_the_nearest_other_copy_Å": "2.40 to 2.82", "mean_bader_charge_e": -1.22, "work_function_eV": 3.97, "largest_move_of_a_slab_atom_Å": 1.68, "the_last_copy_is_bonded": "N to 2 Co and 2 Si", "the_last_copy's_wavenumbers_cm-1": "532 577 643 1118 1221 2730", "structure_Å": "N 6.24 8.91 0.28; H 6.00 8.53 1.21; N 9.32 6.06 0.49; H 9.02 5.46 1.31; N 4.67 7.26 2.15; H 5.45 7.61 2.72; N 4.75 4.70 1.26; H 4.43 5.01 2.18; N 7.76 4.29 1.91; H 7.62 3.67 2.72; N 8.14 8.19 1.93; H 8.20 8.82 2.74; N 6.21 2.75 0.43; H 6.01 2.29 1.33; N 2.97 6.47 0.55; H 2.75 5.83 1.33; N 6.84 0.09 0.51; H 7.43 0.65 1.26; N 9.98 3.46 0.29; H 10.44 3.69 1.20; N -1.42 7.43 1.95; H -1.43 6.84 2.79; N 8.61 1.68 1.65; H 9.04 2.14 2.46; N -0.63 4.84 1.66; H -0.14 5.34 2.41; N -0.08 9.21 0.40; H -0.33 8.66 1.28; N 2.44 2.27 1.87; H 2.82 2.91 2.57; N 1.87 8.54 2.11; H 1.79 9.19 2.90; N 0.60 6.68 0.30; H 0.93 6.97 1.24; N 0.12 2.67 0.32; H 0.03 2.34 1.29; N 0.57 0.09 0.49; H 1.02 0.52 1.32; N 6.72 6.33 0.46; H 7.19 6.81 1.28"}}, {"copies": 21, "per_nm²": 17.9, "mean_of_all_copies_eV": {"rev-vdW-DF2": 0.57, "r²SCAN+rVV10": 0.49, "optB88-vdW": 0.5, "RPBE": 1.17}, "in_rev-vdW-DF2": {"copies_by_their_bonds": {"N to 2 Co and 2 Si": 12, "N to 1 Co and 1 Si": 9}, "bonds_to_the_slab_Å": {"N–Co": "1.83 to 2.11", "N–Si": "1.69 to 2.37"}, "to_the_nearest_other_copy_Å": "2.49 to 2.66", "mean_bader_charge_e": -1.21, "work_function_eV": 3.87, "largest_move_of_a_slab_atom_Å": 1.49, "the_last_copy_is_bonded": "N to 1 Co and 1 Si", "the_last_copy's_wavenumbers_cm-1": "324 385 709 742 880 3387", "structure_Å": "N 3.11 6.17 0.54; H 2.81 5.52 1.34; N 3.73 3.53 0.21; H 4.14 3.62 1.14; N -0.03 3.04 0.52; H -0.32 2.39 1.32; N 0.48 6.22 0.54; H 0.90 6.84 1.31; N 5.80 5.03 1.74; H 5.15 4.54 2.35; N -1.31 5.00 1.98; H -1.41 5.62 2.78; N 0.62 0.41 0.23; H 1.05 0.58 1.16; N 1.82 8.14 1.99; H 1.73 8.78 2.79; N 9.85 3.11 0.52; H 10.28 3.73 1.31; N 4.90 7.51 2.01; H 5.13 6.88 2.78; N 11.12 1.22 2.03; H 11.17 0.59 2.83; N 6.13 2.61 0.36; H 5.95 2.22 1.29; N -0.10 8.83 0.34; H -0.31 8.49 1.29; N 9.26 5.73 0.35; H 9.04 5.38 1.29; N 6.88 6.68 0.21; H 7.26 6.80 1.17; N 6.73 -0.02 0.53; H 7.16 0.59 1.30; N 8.07 1.90 1.99; H 8.00 2.56 2.77; N 8.71 8.03 1.68; H 9.33 8.49 2.36; N 6.23 9.30 0.51; H 5.92 8.65 1.32; N 2.46 1.75 1.66; H 3.06 2.20 2.36; N 1.75 4.32 2.03; H 1.76 3.67 2.83"}}, {"copies": 24, "per_nm²": 20.5, "mean_of_all_copies_eV": {"rev-vdW-DF2": 0.69, "r²SCAN+rVV10": 0.63, "optB88-vdW": 0.6, "RPBE": 1.28}, "in_rev-vdW-DF2": {"copies_by_their_bonds": {"N to 2 Co and 1 Si": 9, "N to 2 Co and 2 Si": 6, "N to 1 Co and 1 Si": 6, "N to 1 Si": 3}, "bonds_to_the_slab_Å": {"N–Co": "1.79 to 2.09", "N–Si": "1.66 to 1.89"}, "to_the_nearest_other_copy_Å": "2.37 to 2.66", "mean_bader_charge_e": -1.14, "work_function_eV": 4.39, "largest_move_of_a_slab_atom_Å": 1.57, "the_last_copy_is_bonded": "N to 1 Co and 1 Si", "the_last_copy's_wavenumbers_cm-1": "289 375 545 740 835 3445", "structure_Å": "N 3.14 5.92 0.51; H 2.87 5.22 1.26; N 3.74 3.38 0.16; H 3.99 3.52 1.18; N 0.02 2.80 0.51; H -0.25 2.10 1.26; N 0.62 5.75 0.70; H 1.01 6.47 1.37; N 5.19 3.52 2.69; H 4.72 4.04 3.42; N -1.24 4.67 2.05; H -1.40 5.28 2.86; N 4.51 1.19 1.28; H 4.92 1.79 2.05; N 0.62 0.26 0.16; H 0.87 0.40 1.18; N 1.89 7.80 2.05; H 1.72 8.40 2.86; N 9.99 2.62 0.70; H 10.39 3.35 1.37; N 5.00 6.91 2.09; H 5.22 6.35 2.91; N 11.24 0.66 2.09; H 11.47 0.11 2.91; N 6.25 2.59 0.43; H 6.34 1.98 1.25; N -1.74 7.44 1.28; H -1.33 8.04 2.05; N 0.00 8.84 0.43; H 0.09 8.22 1.25; N 9.37 5.72 0.43; H 9.46 5.10 1.25; N 6.87 6.51 0.16; H 7.12 6.65 1.18; N 7.63 4.32 1.28; H 8.04 4.91 2.05; N 6.87 -0.50 0.70; H 7.26 0.22 1.37; N 8.14 1.55 2.05; H 7.97 2.15 2.86; N 8.31 6.64 2.69; H 7.84 7.17 3.42; N 6.27 9.05 0.51; H 6.00 8.35 1.26; N 2.07 0.39 2.69; H 1.59 0.92 3.43; N 1.87 3.79 2.09; H 2.09 3.23 2.91"}}], "denser_layers": "With 25 copies PET-MAD's relaxations left no such layer: two copies came within bonding distance (32 starts). DFT didn't try that count. So the last row is where the search ended, and a real layer may saturate before or after it.", "lower_structures": ["In rev-vdW-DF2, with 18 in the cell, a start in which two copies came within bonding distance ended 0.76 eV a cell lower, so that layer is at best metastable.", "In rev-vdW-DF2, with 19 in the cell, a start in which two copies came within bonding distance ended 0.95 eV a cell lower, so that layer is at best metastable.", "In rev-vdW-DF2, with 20 in the cell, a start in which two copies came within bonding distance ended 0.55 eV a cell lower, so that layer is at best metastable."], "whether_the_methods_agree_on_further_copies": {"margin_eV": 0.05, "on_each_member's_sign": {"agree": 2, "disagree": 1, "too_close_to_tell": 2}, "on_each_pair's_order": {"agree": 9, "disagree": 0, "too_close_to_tell": 1}}, "doubts": ["Some of these results are doubtful; see the notes after them."], "notes_on_the_results": {"doubts": ["The layer of 19 has a moment, but r²SCAN+rVV10 would make the whole slab a magnet. So that method ran without spin, and its energy includes rev-vdW-DF2's change with spin, of -0.01 eV.", "With 18, 19, 20, 21, 24 in the cell, atoms of the slab move by up to 1.7 Å, which the listed structures don't show. So those energies include a lifting of atoms or a rebuilding of the face, which wasn't searched for itself. They can lie several eV a cell above the lowest, so no further copy's energy is listed between such a row and the next."]}, "run_times": ["a search for a fragment's layers with the learned potential PET-MAD (152 atoms): 7,825 s on 16 vCPUs (AMD EPYC).", "anneals by molecular dynamics, and relaxations with a learned potential, and not DFT, 10 runs (98 to 144 atoms): 30 to 94 s each on one shared H100.", "relaxations with a learned potential, and not DFT, 10 runs (98 to 144 atoms): 1 to 2 s each on one shared H100.", "rev-vdW-DF2 relaxation of a slab in our DFT code, 43 runs (96 to 144 atoms): 26 to 456 s each on 16 vCPUs (AMD EPYC).", "rev-vdW-DF2 single point on a slab in our DFT code, with a search for lower electronic states, 13 runs (96 to 144 atoms): 18 to 1,030 s each on 16 vCPUs (AMD EPYC, Intel Xeon).", "r²SCAN+rVV10 single point on a slab in our DFT code, with a search for lower electronic states, 11 runs (96 to 144 atoms): 173 to 310 s each on 16 vCPUs (AMD EPYC).", "optB88-vdW single point on a slab in our DFT code, with a search for lower electronic states, 10 runs (96 to 144 atoms): 42 to 120 s each on 16 vCPUs (AMD EPYC).", "RPBE single point on a slab in our DFT code, with a search for lower electronic states, 10 runs (96 to 144 atoms): 36 to 74 s each on 16 vCPUs (AMD EPYC).", "rev-vdW-DF2 force constants of an adsorbate by finite differences in our DFT code, 10 runs (98 to 144 atoms): 267 to 1,084 s each on 16 vCPUs (AMD EPYC, Intel Xeon).", "optB88-vdW single point on a slab in our DFT code, with a search for lower electronic states (134 atoms): 519 s on 32 vCPUs (AMD EPYC).", "RPBE single point on a slab in our DFT code, with a search for lower electronic states (134 atoms): 664 s on 32 vCPUs (AMD EPYC)."]}